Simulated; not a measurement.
{"formula": "LaYRh6B4", "space_group": "Pmmm", "property": "orbital make-up of the electronic states", "method": {"name": "r²SCAN, with Löwdin's projections of the states", "program": "our DFT code", "known_error": "In our tests on 61 crystals, our DFT code and VASP agreed within 0.05 eV on a centre and 1 point on a share nine times in ten, but another choice of orbitals often changes a share by 10 to 60% of itself, and typically moves a centre by 0.1 eV, or by 0.3 for an early metal's d and 0.7 for a metal's p."}, "notes": ["Our DFT code projects the states on free atoms' orbitals, made orthogonal by Löwdin's method, and our own script averages over energy, so counts and shares are approximate.", "A shell's centre is the mean energy of the middle 80% of its filled states, over all its element's atoms, and its marks are the means around their 10% and 90% points. Its count includes its share of the bonds, so a formally empty shell has one too.", "Energies are from the Fermi level, and states are counted down to −12 eV, or −17 for La 5d, Y 4d and B 2p. A shell may have gaps between its marks, so its centre is a mean and needn't be a level. Weight in a distant band can pull a mark far out, and the centre too.", "Densities of states are of both spins, and are converged to about 5%, except beside narrow peaks and in dips. Those at the Fermi level are averaged over about 0.1 eV, so beside a steep edge they take in its tail.", "The rest of the states lies in shells that aren't named, such as most elements' outer s, or in no orbital, as between the atoms. Most metals' empty p shells aren't projected on, so their neighbours' counts and shares take in part of that weight.", "The d shells of La and Y are wide enough to take in part of the neighbours' states, so their weight in the filled states and at the Fermi level can be too high.", "The f shell of La is empty in the free atom, so its count is mixed in from other states, and its weight in the filled states and at the Fermi level depends much on the projection."], "structure": {"cell": {"a": 3.118, "b": 5.447, "c": 9.44}, "sites": [["La", "1a", 0, 0, 0], ["Y", "1g", 0, 0.5, 0.5], ["Rh", "1d", 0.5, 0, 0.5], ["Rh", "1f", 0.5, 0.5, 0], ["Rh", "4v", 0.5, 0.2531, 0.255], ["B", "2q", 0, 0, 0.3342], ["B", "2r", 0, 0.5, 0.1677]], "relaxed_in": "r²SCAN", "starting_structure": "a calculated one from the Materials Project"}, "values": {"filled_shells": {"La 5d": {"electrons_per_atom": 2.1, "centre_eV": -3.21, "lower_mark_eV": -7.4, "upper_mark_eV": -0.6}, "La 4f": {"electrons_per_atom": 0.3, "centre_eV": -2.3, "lower_mark_eV": -4.9, "upper_mark_eV": -0.4}, "Y 4d": {"electrons_per_atom": 1.9, "centre_eV": -2.95, "lower_mark_eV": -6.6, "upper_mark_eV": -0.6}, "Rh 4d": {"electrons_per_atom": 8.2, "centre_eV": -3.27, "lower_mark_eV": -6.0, "upper_mark_eV": -1.3}, "B 2p": {"electrons_per_atom": 2.4, "centre_eV": -4.23, "lower_mark_eV": -6.5, "upper_mark_eV": -1.2}}, "states_at_the_fermi_level_per_eV_per_atom": 0.41, "mean_states_per_eV_per_atom_in_ranges_from_the_fermi_level": {"−1.5 to 0 eV": 0.47, "−0.3 to 0 eV": 0.43, "0 to 0.3 eV": 0.37, "0 to 1.5 eV": 0.4}, "shares_at_the_fermi_level_percent": {"Rh 4d": 51, "B 2p": 22, "Y 4d": 7, "La 5d": 6, "La 4f": 2, "the rest": 12}, "states_at_the_fermi_level_per_eV_per_atom_of_its_element": {"La 5d": 0.31, "La 4f": 0.074, "Y 4d": 0.34, "Rh 4d": 0.42, "B 2p": 0.27}}, "ground_state": {"method": "r²SCAN", "program": "our DFT code", "energy_above_hull_meV_per_atom": 20, "magnetic_order": "none"}, "notes_on_the_results": {"notes": ["Within 1.5 eV of the Fermi level the density of states, per eV and atom and averaged over about 0.1 eV, is highest (0.93) at the lower end of that range. Within 1.5 eV of the Fermi level it is lowest (0.31) at −0.90 eV."]}, "run_times": {"this_property": ["Our DFT code, r²SCAN single point with density of states (12 atoms, 308 k-points, 1,764-point k-mesh for the density of states): 27 s on 16 vCPUs (AMD EPYC)."]}}